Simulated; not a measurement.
{"title": "Cu dissolved in Zr", "series": ["Cu in elemental metals, between the sites", "Cu in elemental metals, on the host's site", "Guests in Zr, between the sites", "Guests in Zr, on the host's site"], "method": "Plane-wave PAW DFT in our DFT code, in a neutral periodic cell of the ideal crystal, of fixed size, at 0 K, with no zero-point energy or spin–orbit coupling. The learned potential PET-MAD-S 1.6 proposed starting structures, and gives none of the values. r²SCAN relaxed them with quicker settings: a 2×2×2 k-mesh, a smearing of 0.2 eV, coarser grids, larger cores for a host's late metals, and plane waves that fade out around 390 eV. r²SCAN's energies are single points at those structures, on a 5×5×4 mesh (interpolated from a coarser one) with that cutoff at 450 eV and a search for lower electronic and magnetic states, and are extrapolated from a smearing of 0.1 eV to none. PBEsol, RPBE and optB86b-vdW gave single points on the coarse mesh, with spin only where r²SCAN has moments and with those structures stretched to each one's own lattice, and take r²SCAN's correction for the mesh.", "definitions": "A solution energy is that of putting one guest atom in the crystal, and is positive where that costs energy. The guest comes from face-centred cubic Cu. A removed host atom joins the host. A relaxation volume is by how much the defect would swell the crystal at a fixed shape (which the bulk modulus also assumes), from the cell's pressure. The strain energy is roughly what that swelling would take off the solution energy, and hasn't been taken off. A route's highest saddle includes the making of any vacancy, and so is its activation energy in equilibrium, along its easiest direction. Routes and sites that aren't listed aren't compared, and may be lower.", "known_errors": "These solution energies haven't been checked against measurements. Fast diffusers' activation energies in Ti and Zr were on average 24% off the measured ones. That misses our mark for the values. In metals, solutes' activation energies by vacancies were on average 6% off the measured ones, and their differences 74%. That misses our mark for the differences. In tests, a final mesh 1.6 times as dense moved 9 solution energies by 0.03 eV on average (0.9% of their size, and 0.06 eV at most). Cells of twice the size moved 15 solution energies by 0.05 eV on average (1.4% of their size, and 0.19 eV at most). VASP in our DFT code's place moved 9 solution energies by 0.01 eV on average (0.3% of their size, and 0.03 eV at most).", "doubts": ["Some of these results are doubtful; see the notes after them."], "host": {"name": "Zr", "structure": "hexagonal close-packed", "space_group": "P6_3/mmc (194)", "r²SCAN lattice constants, Å": [3.245, 3.245, 5.155], "r²SCAN bulk modulus, GPa": 95, "supercell": "96 sites, at least 12.98 Å from their images"}, "sites": {"on the Zr site": {"solution energy, eV": {"r²SCAN": 0.57, "PBEsol": 0.42, "RPBE": 0.39, "optB86b-vdW": 0.38}, "agreement": "r²SCAN, PBEsol, RPBE and optB86b-vdW put it from 0.38 to 0.57 eV, a spread of 33% of r²SCAN's value.", "in r²SCAN": {"guest's nearest atoms' distances, Å": {"Zr": [3.1, 3.1, 3.1, 3.1, 3.1, 3.1, 3.19, 3.19, 3.19, 3.19, 3.2, 3.2]}, "guest's moment, μB": 0.0, "relaxation volume, Å³": -13.1, "those distances in the perfect crystal, Å": {"Zr": [3.19, 3.19, 3.19, 3.19, 3.19, 3.19, 3.24, 3.24, 3.24, 3.24, 3.24, 3.24]}, "guest's distance from the site, Å": 0.0, "largest move of a host atom, Å": 0.09, "strain energy of the fixed cell, eV": 0.02, "atoms around the guest (x y z from it, Å)": "Zr -1.58 -0.91 -2.51; Zr -1.58 -0.91 2.51; Zr 1.58 -0.91 -2.51; Zr 0.00 1.82 2.51; Zr 1.58 -0.91 2.50; Zr 0.00 1.82 -2.51; Zr 1.55 -2.79 0.00; Zr -1.56 -2.79 0.00; Zr 1.64 2.74 0.00; Zr 3.19 0.05 0.00; Zr -3.19 0.05 0.00; Zr -1.64 2.75 0.00"}}, "added, as an interstitial": {"solution energy, eV": {"r²SCAN": 1.57, "PBEsol": 1.54, "RPBE": 1.56, "optB86b-vdW": 1.53}, "agreement": "r²SCAN, PBEsol, RPBE and optB86b-vdW put it from 1.53 to 1.57 eV, a spread of 3% of r²SCAN's value.", "in r²SCAN": {"form": "The guest lies off the sites, 1.88 Å from the nearest.", "guest's nearest atoms' distances, Å": {"Zr": [2.45, 2.45, 2.55, 2.56, 2.77, 2.78]}, "guest's moment, μB": 0.0, "relaxation volume, Å³": 15.7, "atoms around the guest (x y z from it, Å)": "Zr -1.23 -1.23 -1.72; Zr -1.22 1.27 1.71; Zr 0.75 -1.97 1.44; Zr 0.74 1.99 -1.44; Zr 2.26 -0.91 -1.33; Zr 2.25 0.95 1.32; Zr -2.47 -1.71 1.12; Zr -2.48 1.75 -1.14", "strain energy of the fixed cell, eV": 0.03}}}, "compared": {"lowest of these sites": {"r²SCAN": "Zr site", "PBEsol": "Zr site", "RPBE": "Zr site", "optB86b-vdW": "Zr site"}, "each route's highest saddle over the guest on its lowest site, eV": {"as an interstitial": {"r²SCAN": 1.22, "PBEsol": 1.33, "RPBE": 1.45, "optB86b-vdW": 1.39}, "by vacancies": {"r²SCAN": 3.07, "PBEsol": 2.97, "RPBE": 2.73, "optB86b-vdW": 2.91}}, "lowest of these routes": {"r²SCAN": "as an interstitial", "PBEsol": "as an interstitial", "RPBE": "as an interstitial", "optB86b-vdW": "as an interstitial"}}, "notes_on_the_results": {"doubts": ["The route as an interstitial has doubts, which its own record lists."]}, "run_times": ["r²SCAN relaxation of the perfect supercell, in our DFT code (96 atoms): 91 s on 16 vCPUs (AMD EPYC).", "r²SCAN single points at the full cutoff, on the fine mesh with a search for lower electronic states, and on the coarse mesh, in our DFT code, 5 runs (96 to 97 atoms): 769 to 1,155 s each on 16 vCPUs (AMD EPYC).", "single points in PBEsol, RPBE, optB86b-vdW, in our DFT code, 3 runs (96 to 97 atoms): 165 to 896 s each on 8 vCPUs (AMD EPYC).", "relaxations of a reference crystal or molecule in each functional, in our DFT code, 4 runs (1 to 2 atoms): 7 to 15 s each on 8 vCPUs (AMD EPYC).", "a search for single sites' forms with the learned potential PET-MAD-S 1.6, which only proposes structures (96 atoms): 78 s on 4 vCPUs (AMD EPYC).", "r²SCAN relaxations of one site, in our DFT code (96 atoms): 121 s on 8 vCPUs (AMD EPYC).", "a search for forms and paths with the learned potential PET-MAD-S 1.6, which only proposes structures (97 atoms): 507 s on 8 vCPUs (AMD EPYC).", "a stretch of the search for the lowest path, which is many r²SCAN relaxations and elastic bands, in our DFT code, 8 runs (97 atoms): 2,179 to 5,518 s each on 16 vCPUs (AMD EPYC)."]}